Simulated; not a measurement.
{"formula": "Mn3Cr2Ge3O12", "space_group": "Ia-3d", "property": "band gap", "method": {"name": "HSE06, without phonons or spin–orbit coupling", "program": "dft", "known_error": "In our tests on 44 magnetic insulators of 3d metals, HSE06 missed the measured gap, mostly an edge of absorption, by 0.7 eV on average, and was usually too wide."}, "notes": ["Excitations within a partly filled d shell can absorb light far below this gap.", "The remaining notes are on the crystal's structure and ground state.", "r²SCAN+U can choose the wrong magnetic order, or give one to a crystal that really has none."], "values": {"band_gap_eV": 3.65, "gap_type": "direct", "valence_top_at": "Γ", "conduction_bottom_at": "Γ", "least_direct_gap_eV": 3.65, "sizes_of_the_largest_moments_within_atomic_spheres_μB": {"Mn": 4.41, "Cr": 2.48}}, "structure": {"cell": {"a": 12.048}, "sites": [["Mn", "24c", 0.125, 0, 0.25], ["Cr", "16a", 0, 0, 0], ["Ge", "24d", 0.375, 0, 0.25], ["O", "96h", 0.03, 0.0532, 0.6527]], "relaxed_in": "r²SCAN+U (U = 1.7 eV on Mn and 1 eV on Cr)", "starting_structure": "a measured one from the Crystallography Open Database"}, "ground_state": {"method": "r²SCAN+U", "program": "dft", "energy_above_hull_meV_per_atom": 10, "band_gap_eV": 2.45, "magnetic_order": "ferromagnetic"}, "notes_on_the_results": {"notes": ["Both edges belong to the majority spin."]}, "run_times": {"this_property": ["HSE06 single point (80 atoms, 2×2×2 k-mesh, spin-polarised): 52 s on 32 vCPUs (AMD EPYC)."]}}